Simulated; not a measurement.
{"material": "amorphous Nb₆₂Ti₂₀Al₁₁Si₇ oxide", "nominal_atomic_percent": {"Al": 3.38, "Nb": 19.05, "O": 69.28, "Si": 2.15, "Ti": 6.14}, "how_its_cells_were_made": "The learned potential PET-MAD-S 1.6 cooled 6 melts of about 98 atoms (starting temperature 3200 to 4000 K) at 71 to 88 K/ps, with its pressure corrected to DFT's, to 45% of their starting temperature, and then to 300 K in a few ps. VASP, in r²SCAN+rVV10 without spin, then relaxed each glass's atoms and volume at 0 K. Springs kept the hot anions from pairing. So fast a quench leaves more disorder than a real glass has, and the composition may really crystallise or unmix.", "cell": "Number 1 of 6. One cell's values scatter about the glass's.", "atoms_in_the_cell": {"Al": 3, "Nb": 19, "O": 68, "Si": 2, "Ti": 6}, "structure": {"method": "A learned potential's quench, last relaxed in r²SCAN+rVV10 by our DFT code.", "cubic_cell_side_angstrom": 10.978, "positions_angstrom": {"Al": [[9.41, 10.96, 10.05], [6.84, 6.59, 6.9], [10.16, 1.06, 2.09]], "Nb": [[6.68, 10.67, 4.11], [2.11, 8.55, 2.24], [4.17, 6.21, 2.21], [4.4, 9.21, 10.52], [4.64, 8.6, 4.99], [8.35, 0.99, 6.86], [9.47, 7.05, 8.54], [1.91, 4.84, 4.65], [5.54, 5.79, 9.84], [5.44, 3.29, 7.79], [8.1, 3.31, 10.32], [1.18, 10.42, 0.01], [0.17, 10.36, 7.45], [10.19, 9.47, 4.41], [2.23, 5.36, 8.33], [10.1, 4.26, 7.29], [9.9, 5.5, 3.84], [6.84, 4.63, 4.32], [0.75, 6.22, 0.45]], "O": [[10.31, 10.91, 0.71], [5.22, 10.46, 5.22], [3.48, 2.56, 0.96], [0.75, 8.65, 3.41], [0.5, 4.64, 3.31], [6.96, 2.18, 7.59], [2.22, 10.35, 1.72], [6.41, 3.86, 9.59], [6.02, 3.96, 5.8], [0.58, 2.1, 1.97], [8.79, 1.62, 10.4], [5.85, 5.41, 7.86], [10.67, 5.07, 5.62], [2.88, 6.83, 7.49], [4.07, 8.09, 1.11], [1.7, 6.62, 5.09], [1.28, 0.85, 7.14], [6.06, 8.75, 3.6], [9.45, 2.68, 6.65], [1.53, 1.26, 10.53], [7.27, 6.44, 5.15], [8.19, 9.73, 9.82], [8.24, 9.44, 4.13], [9.28, 4.06, 9.06], [9.9, 6.75, 10.46], [7.93, 7.89, 1.72], [10.28, 6.25, 1.85], [2.74, 9.75, 9.98], [8.13, 5.77, 2.84], [9.76, 10.76, 5.96], [1.52, 9.08, 7.91], [0.38, 9.05, 5.85], [6.21, 0.7, 2.63], [5.73, 6.08, 3.18], [4.8, 2.0, 9.29], [8.57, 4.34, 0.77], [7.35, 10.41, 7.36], [10.46, 10.94, 3.42], [4.67, 7.36, 9.67], [8.65, 4.12, 4.48], [7.19, 6.31, 10.53], [9.56, 7.42, 4.18], [6.46, 3.29, 3.02], [4.69, 5.38, 0.62], [9.61, 0.56, 8.26], [0.96, 4.36, 0.27], [3.77, 4.57, 9.0], [3.57, 7.81, 3.5], [8.6, 1.76, 2.29], [9.84, 8.61, 7.82], [3.98, 2.49, 6.94], [0.91, 3.66, 7.92], [0.07, 6.12, 8.02], [1.79, 6.44, 9.89], [4.83, 10.86, 0.37], [7.62, 0.99, 5.04], [3.37, 4.92, 3.43], [1.65, 2.81, 5.04], [7.4, 7.82, 8.13], [0.98, 8.4, 0.65], [3.02, 9.2, 5.7], [8.59, 5.79, 7.32], [0.03, 10.15, 9.5], [5.65, 9.6, 9.13], [6.52, 2.28, 0.63], [5.39, 7.62, 6.28], [2.59, 4.56, 6.46], [2.11, 6.5, 1.79]], "Si": [[7.05, 2.06, 2.16], [7.17, 9.39, 8.63]], "Ti": [[1.67, 2.67, 0.73], [2.11, 2.56, 6.69], [1.89, 8.05, 6.48], [4.81, 1.69, 0.03], [8.57, 6.31, 0.96], [7.64, 7.6, 3.49]]}}, "density": {"method": "The volume that VASP's r²SCAN+rVV10 gave after the learned potential's quench.", "known_error": "It was 4% from the measured density (root mean square) in 45 oxide glasses and dense films.", "g_per_cm3": 4.11}, "thermal_conductivity": {"method": "Calculated by the harmonic theory of Allen and Feldman, in r²SCAN+rVV10 without spin, by our plane-wave PAW DFT code. That relaxed the cell's atoms again at its volume, to 0.003 eV/Å, and found its force constants by perturbation theory, at 500 eV and Γ. They were interpolated to 4×4×4 wavevectors, with the long-ranged forces of the Born charges. A mode's diffusivity sums its couplings to the others by the heat flux, and we gave that sum's delta function a Gaussian's standard deviation of 1.2 meV, which is four spacings of the lower half of the modes. The modes have Bose–Einstein statistics, and the structure is frozen at every temperature. Anharmonicity, the long free paths of sound waves, any electrons' heat and a film's interfaces are left out.", "known_error": "It usually reads low, and it failed its check on films. For about 55 bulk oxide glasses at room temperature, it gave a median 0.8 of the measured value, and 0.65 to 1.1 for eight in ten. About a quarter of those were measured as diffusivities, which we multiplied by our own heat capacities. For 19 oxide and nitride films the median was 0.8 too, but that range was 0.5 to 1.6, and it predicted the changes between one laboratory's films no better than assuming none. In–Zn and In–Ga–Zn oxides read 0.45 to 0.75, and no oxide of Hf or Zr could be checked. Other temperatures are nearly unchecked, and the cold values can be much lower still, as Si₃N₄'s was at 100 K.", "at_300_k_w_per_m_k": 0.878, "along_x_y_and_z_at_300_k_w_per_m_k": [0.909, 0.854, 0.872], "by_temperature_w_per_m_k": {"100 K": 0.442, "150 K": 0.607, "200 K": 0.726, "250 K": 0.813, "300 K": 0.878, "400 K": 0.964, "500 K": 1.01, "600 K": 1.05}}, "dielectric_response": {"method": "Perturbation theory in r²SCAN+rVV10 by our DFT code, on a shifted 2×2×2 mesh, with the ions' part from the harmonic modes at Γ. One soft mode can dominate that part in a cell.", "known_error": "These weren't themselves checked against measurements. In 356 oxide cells both constants were a median 2% above those of a method in VASP, whose static constant erred by about 25% against measured oxides. That one was 1.6 to 1.8 times too high for five of nine films with much La or Zr, and only 0.4 to 0.6 of the four highest measured constants, those of Nb₂O₅, SrTa₂O₆, LaLuO₃ and a bismuth borate.", "electronic_dielectric_constant": 4.47, "static_dielectric_constant": 21.8, "mean_born_charges_e": {"Al": 3.38, "Nb": 6.24, "O": -2.44, "Si": 4.03, "Ti": 4.89}}, "run_times": ["r²SCAN+rVV10 relaxation, perturbation theory with a field and Allen–Feldman sums in our DFT code (98 atoms): 527 s on 16 vCPUs (AMD EPYC)."]}